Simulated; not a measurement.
{"formula": "AcScF6", "space_group": "R-3", "property": "point defect", "of": {"defect": "interstitial H"}, "method": {"name": "HSE06 supercell at one k-point, with the atoms held where r²SCAN left them after a search in PBEsol, and corrected for its size", "program": "VASP 6.6.1, with our DFT code for the band gap and the permittivities, and pydefect 0.10.1 for the correction", "known_error": "Hydrogen's levels were 0.09 eV from measured ones on average in eight semiconductors, though in wide gaps it came out deep where a shallow state is also seen."}, "notes": ["Charges from +1 to −1 were calculated, in a supercell of 48 atoms whose images lie 10.6 Å apart. There, at one mean-value k-point, away from Γ, VASP relaxed ten defect structures with PBEsol, and then, with r²SCAN, the best at each charge that the defect held. A relaxation stops, often at its first step in the second functional, once it is predicted to gain under 4 meV more in the first or 8 meV in the second, and that gain is counted. One that runs out of steps may have up to 50 meV left. The size correction (after Kumagai and Oba) uses a static permittivity of 6.7 to 7.2 by axis.", "Only its likeliest places were calculated, so a lower one may have been missed. Only the nearest neighbours are listed, so longer bonds may be left out.", "The remaining notes are on the crystal's structure and ground state.", "The gap of a halide in r²SCAN is typically 25 to 35% too narrow, by our tests."], "caution": "Some of these results are doubtful; see the notes after them.", "structure": {"cell": {"a": 6.074, "c": 15.434}, "sites": [["Sc", "3a", 0, 0, 0], ["Ac", "3b", 0, 0, 0.5], ["F", "18f", 0.0327, 0.4415, 0.7424]], "relaxed_in": "r²SCAN", "starting_structure": "a calculated one from the Alexandria database"}, "values": {"host_band_gap_eV": 9.04, "stable_charges": [1, -1], "transition_levels": [{"charges": "+1/-1", "above_valence_band_eV": 6.37, "below_conduction_band_eV": 2.67}]}, "ground_state": {"method": "r²SCAN", "program": "our DFT code", "energy_above_hull_meV_per_atom": 115, "magnetic_order": "none"}, "notes_on_the_results": {"notes": ["VASP then ran HSE06 on three of the defect's structures and on the perfect cell, with the atoms held. Those are the states that were stable in r²SCAN or might become so, and the hybrid hasn't tested any other charge. The valence-band top is the perfect cell's highest level, moved by r²SCAN's step from its k-point to the true top, and the gap of 9.0 eV is HSE06's by our DFT code. These values leave out spin–orbit coupling, which narrows the ground state's gap by 0.09 eV.", "As the Fermi level rises through the gap, the defect's charge goes from +1 to −1. (+1/−1) lies 6.37 eV above the valence-band top and 2.67 eV below the conduction-band bottom. It takes more than one electron at once (negative U), and there the charge 0 lies 0.62 eV higher.", "Counting from the valence-band top, the study from r²SCAN's energies, in the same gap, has (+1/−1) at 6.23 eV.", "At a charge of +1, it has 2 F at 1.16 Å, and 2 F atoms have moved 0.7 Å towards it. At a charge of −1, it has 1 Sc at 2.14 Å, 2 F at 2.44 to 2.47 Å and 2 Ac at 2.76 to 2.85 Å, and one F atom has moved 1.1 Å away from it.", "At a charge of −1 at least one starting structure didn't settle, or rearranged the whole cell, and is left out.", "HSE06 often makes so wide a gap too narrow, by a few tenths of an eV or, in the widest, by over 2 eV, so levels may lie further from one edge or both than is given, and one just inside the true gap may be missed."]}, "run_times": {"this_property": ["Our DFT code, r²SCAN single point (8 atoms, 4×4×4 k-mesh): 4 s on 4 vCPUs (AMD EPYC).", "Our DFT code, HSE06 single point with band energies (8 atoms, 3×3×3 k-mesh, bands at 4 k-points): 77 s on 16 vCPUs (Intel Xeon).", "Our DFT code, r²SCAN single point with band energies (8 atoms, 5×5×5 k-mesh, bands at 4 k-points): 10 s on 4 vCPUs (AMD EPYC).", "Our DFT code, r²SCAN DFPT Γ-point phonons, permittivity and Born charges with their ground state (8 atoms, 4×4×4 k-mesh): 92 s on 16 vCPUs (Intel Xeon).", "pydefect, finite-size charge corrections, 12 runs: 1 to 3 s each on 4 vCPUs, summing to 24 s.", "Its runs, timed or not, include those on the perfect crystal, and the semilocal search for the defect's structures."]}}